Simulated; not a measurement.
{"formula": "Ca4RhN", "space_group": "C2/c", "property": "Bader charges", "method": {"name": "r²SCAN, with Bader's analysis of the density", "program": "our DFT code", "known_error": "In our tests on over 100 crystals, our DFT code's and VASP's mean charges of an element differed by 0.01 e in the median, and by about 0.3 e at most, in perchlorates, where our DFT code's match a calculation with all the electrons."}, "notes": ["Sites are numbered by element in the order of the structure's list, and are given only where an element's atoms differ by 0.05 e or more.", "A Bader charge is not an oxidation state: in a salt it's usually smaller, and in an alloy it also counts how the atoms share the space.", "Our own script averages the atoms' charges, and gives any maximum of the density on a bond between two like atoms of a non-metal or metalloid to those atoms.", "Electrons between the atoms, as in an electride, count as an atom's unless the density has a maximum there."], "structure": {"cell": {"a": 8.322, "b": 13.917, "c": 6.259, "beta": 126.74}, "sites": [["Ca", "8f", 0.1451, 0.1966, 0.1502], ["Ca", "8f", 0.2404, 0.035, 0.7155], ["Rh", "4e", 0, 0.6365, 0.25], ["N", "4e", 0, 0.0721, 0.25]], "relaxed_in": "r²SCAN", "starting_structure": "a calculated one from the Alexandria database"}, "values": {"mean_charges_e": {"Ca": 1.23, "Rh": -2.81, "N": -2.1}, "charges_of_unlike_sites_e": {"Ca1": 1.14, "Ca2": 1.32}, "mean_basin_volumes_Å3": {"Ca": 17.1, "Rh": 53.3, "N": 23.6}}, "ground_state": {"method": "r²SCAN", "program": "our DFT code", "energy_above_hull_meV_per_atom": 102, "magnetic_order": "none"}, "run_times": {"this_property": ["Our DFT code, r²SCAN single point with Bader charges (12 atoms, 300 k-points): 16 s on 16 vCPUs (AMD EPYC)."]}}